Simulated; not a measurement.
{"formula": "Sr2CdSbP", "space_group": "Cmc2_1", "property": "Bader charges", "method": {"name": "r²SCAN+rVV10, with Bader's analysis of the density", "program": "our DFT code", "known_error": "In our tests on over 100 crystals, our DFT code's and VASP's mean charges of an element differed by 0.01 e in the median, and by about 0.3 e at most, in perchlorates, where our DFT code's match a calculation with all the electrons."}, "notes": ["Sites are numbered by element in the order of the structure's list, and are given only where an element's atoms differ by 0.05 e or more.", "A Bader charge is not an oxidation state: in a salt it's usually smaller, and in an alloy it also counts how the atoms share the space.", "Our own script averages the atoms' charges, and gives any maximum of the density on a bond between two like atoms of a non-metal or metalloid to those atoms.", "The values leave out spin–orbit coupling.", "The remaining notes are on the crystal's structure and ground state.", "Without spin–orbit coupling, a narrow gap in r²SCAN+rVV10 of a compound of Sb, Te, Hg or Tl can be too wide as well as too narrow."], "structure": {"cell": {"a": 4.505, "b": 16.752, "c": 7.942}, "sites": [["Sr", "4a", 0, 0.0383, 0], ["Sr", "4a", 0, 0.219, 0.3808], ["Cd", "4a", 0, 0.4036, 0.1648], ["Sb", "4a", 0, 0.4273, 0.795], ["P", "4a", 0, 0.171, 0.7504]], "relaxed_in": "r²SCAN+rVV10", "starting_structure": "a calculated one, made by putting other elements into a structure from the Materials Project or the Crystallography Open Database and relaxing it with the learned potential PET-OMat"}, "values": {"mean_charges_e": {"Sr": 1.42, "Cd": 0.23, "Sb": -1.5, "P": -1.57}, "charges_of_unlike_sites_e": {"Sr1": 1.39, "Sr2": 1.45}, "mean_basin_volumes_Å3": {"Sr": 20.9, "Cd": 23.7, "Sb": 45.9, "P": 38.3}}, "ground_state": {"method": "r²SCAN+rVV10", "program": "our DFT code", "energy_above_hull_meV_per_atom": 3, "magnetic_order": "none"}, "run_times": {"this_property": ["Our DFT code, r²SCAN+rVV10 single point with Bader charges (10 atoms, 144 k-points): 45 s on 4 vCPUs (AMD EPYC)."]}}